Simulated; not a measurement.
{"formula": "Ca3Cu3(AsO4)4", "space_group": "C2", "property": "Bader charges", "method": {"name": "r²SCAN+U (U = 3 eV on Cu), with Bader's analysis of the density", "program": "our DFT code", "known_error": "In our tests on over 100 crystals, our DFT code's and VASP's mean charges of an element differed by 0.01 e in the median, and by about 0.3 e at most, in perchlorates, where our DFT code's match a calculation with all the electrons."}, "notes": ["Sites are numbered by element in the order of the structure's list, and are given only where an element's atoms differ by 0.05 e or more.", "A Bader charge is not an oxidation state: in a salt it's usually smaller, and in an alloy it also counts how the atoms share the space.", "Our own script averages the atoms' charges, and gives any maximum of the density on a bond between two like atoms of a non-metal or metalloid to those atoms.", "The remaining notes are on the crystal's structure and ground state.", "In our tests on ten oxides and oxychlorides of divalent Cu, the gap in r²SCAN with a U missed measured ones by 0.4 eV on average, and was from 1.0 too narrow to 0.4 too wide.", "r²SCAN+U can choose the wrong magnetic order, or give one to a crystal that really has none."], "caution": "The crystal's structure or ground state is in some doubt; see the notes after the results.", "structure": {"cell": {"a": 16.915, "b": 5.089, "c": 9.187, "beta": 117.06}, "sites": [["Ca", "2a", 0, 0, 0], ["Ca", "4c", 0.2298, 0.4942, 0.7057], ["Cu", "2b", 0, 0.5003, 0.5], ["Cu", "4c", 0.1196, 0.018, 0.7948], ["As", "4c", 0.0957, 0.0177, 0.4334], ["As", "4c", 0.158, 0.5068, 0.0359], ["O", "4c", 0.0035, 0.0469, 0.2526], ["O", "4c", 0.0897, 0.228, 0.5756], ["O", "4c", 0.0966, 0.6616, 0.1067], ["O", "4c", 0.0982, 0.7184, 0.5157], ["O", "4c", 0.1433, 0.6146, 0.8505], ["O", "4c", 0.1453, 0.1739, 0.0318], ["O", "4c", 0.1865, 0.0983, 0.4202], ["O", "4c", 0.2358, 0.069, 0.8171]], "relaxed_in": "r²SCAN+U (U = 3 eV on Cu)", "starting_structure": "a calculated one from the Open Quantum Materials Database"}, "values": {"mean_charges_e": {"Ca": 1.67, "Cu": 1.28, "As": 2.82, "O": -1.26}, "charges_of_unlike_sites_e": {"O1": -1.25, "O2": -1.22, "O3": -1.26, "O4": -1.25, "O5": -1.26, "O6": -1.29, "O7": -1.26, "O8": -1.27}, "mean_basin_volumes_Å3": {"Ca": 12.5, "Cu": 10.4, "As": 7.8, "O": 15.7}}, "ground_state": {"method": "r²SCAN+U", "program": "our DFT code", "energy_above_hull_meV_per_atom": 21, "magnetic_order": "ferrimagnetic", "kind_of_order_is_decided_in_this_method": false}, "notes_on_the_results": {"notes": ["The remaining notes are on the crystal's structure and ground state.", "The crystal lies 21 meV per atom above another structure of this formula, a measured one (COD 2002708) in space group P2_1/c.", "The magnetic order is undecided, since the lowest states are too close to rank with confidence.", "The gap depends on the order: in r²SCAN+U and on the same k-points, another state, with opposed spins and no net moment, has a gap that is 0.06 eV wider."]}, "run_times": {"this_property": ["Our DFT code, r²SCAN+U single point with Bader charges (26 atoms, 120 k-points, spin-polarised): 2.9 min on 16 vCPUs (Intel Xeon)."]}}